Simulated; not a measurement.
{"formula": "Zn2GeSiN4", "space_group": "P2_1", "property": "point defect", "of": {"defect": "P on Si's site"}, "method": {"name": "DD-RSH-CAM supercell at one k-point, with the atoms held where r²SCAN left them after a search in PBEsol, and corrected for its size", "program": "VASP 6.6.1, with our DFT code for the band gap and the permittivities, and pydefect 0.10.1 for the correction", "known_error": "Seventeen donors' levels were 0.19 eV from measured ones on average, but the six deeper than 0.1 eV were 0.4 off and the worst 1.7."}, "notes": ["Charges from +1 to −1 were calculated, in a supercell of 64 atoms whose images lie 9.7 Å apart. There, at one mean-value k-point, away from Γ, VASP relaxed ten defect structures with PBEsol, and then, with r²SCAN, the best at each charge that the defect held. A relaxation stops, often at its first step in the second functional, once it is predicted to gain under 4 meV more in the first or 8 meV in the second, and that gain is counted. One that runs out of steps may have up to 50 meV left. The size correction (after Kumagai and Oba) uses a static permittivity of 9.3 to 10.1 by axis.", "Only the nearest neighbours are listed, so longer bonds may be left out.", "A shallow level's depth isn't the hybrid's own, since the model takes its mass and permittivity from the study in r²SCAN.", "The remaining notes are on the crystal's structure and ground state.", "The gap in r²SCAN is typically 20 to 30% too narrow, by our tests."], "structure": {"cell": {"a": 5.343, "b": 5.098, "c": 6.342, "beta": 90.25}, "sites": [["Zn", "2a", 0.0787, 0, 0.3721], ["Zn", "2a", 0.4106, 0.5009, 0.8788], ["Ge", "2a", 0.4245, 0.503, 0.3704], ["Si", "2a", 0.0742, -0.0011, 0.8786], ["N", "2a", 0.0573, 0.3423, 0.9035], ["N", "2a", 0.091, 0.4007, 0.3482], ["N", "2a", 0.3864, 0.8991, 0.8603], ["N", "2a", 0.4361, 0.8653, 0.3879]], "relaxed_in": "r²SCAN", "starting_structure": "a calculated one from the Materials Project"}, "values": {"host_band_gap_eV": 4.8, "stable_charges": [1, 0], "transition_levels": [{"charges": "+1/0", "above_valence_band_eV": 4.76, "below_conduction_band_eV": 0.04, "kind": "shallow donor"}]}, "ground_state": {"method": "r²SCAN", "program": "our DFT code", "energy_above_hull_meV_per_atom": 6, "magnetic_order": "none"}, "notes_on_the_results": {"notes": ["VASP then ran DD-RSH-CAM on three of the defect's structures and on the perfect cell, with the atoms held. Those are the states that were stable in r²SCAN or might become so, and the hybrid hasn't tested any other charge. The valence-band top is the perfect cell's highest level, moved by r²SCAN's step from its k-point to the true top, and the gap of 4.8 eV is DD-RSH-CAM's by our DFT code. DD-RSH-CAM's share of exact exchange falls from 100% at short range to 20% at long range, which is the inverse of the crystal's electronic permittivity, and is half way between at 0.3 Å.", "As the Fermi level rises through the gap, the defect's charge goes from +1 to 0. (+1/0) is shallow: no deeper state of its electron was found, and a hydrogen-like model with a calculated band mass of 0.28 free-electron masses binds it by roughly 0.04 eV. No negative state was found to be stable in the gap.", "Counting from the valence-band top, the study from r²SCAN's energies, in HSE06's gap of 4.2 eV, has (+1/0) shallow, about 0.04 eV from the conduction-band bottom by a hydrogen-like model.", "At a charge of +1, it has 4 N at 1.67 Å, where Si had 4 N at 1.75 Å.", "In DD-RSH-CAM some of the charge is in a band at a charge of 0, so that state is left out.", "These further numbers aren't settled. A state at a charge of 0 isn't counted, since some of the charge is in a band. If it is counted, then by DD-RSH-CAM's own states, at +1, 0 and −1, (+1/0) lies 0.27 eV inside the conduction band. The energy of so spread an electron depends on the cell. At its one k-point, the perfect crystal's lowest empty level lies 0.92 eV above the conduction-band bottom, and the electron gains up to 0.40 eV by exchange with itself."]}, "run_times": {"this_property": ["Our DFT code, r²SCAN DFPT permittivity and Born charges with their ground state (16 atoms, 54 k-points, further k-points of its own for the field's response): 38 s on 4 vCPUs (Intel Xeon 6975P-C).", "Our DFT code, RPA@r²SCAN dielectric matrix at one q-point with its ground state (16 atoms, 4 k-points, 720 empty bands, 150 eV screening cutoff): 21 s on 16 vCPUs (AMD EPYC).", "Our DFT code, DD-RSH-CAM single point (16 atoms, 36 k-points): 51 s on 16 vCPUs (AMD EPYC).", "Our DFT code, DD-RSH-CAM's screened stand-in single point with band energies (16 atoms, 36 k-points, bands at 3 k-points): 53 s on 16 vCPUs (AMD EPYC).", "Our DFT code, r²SCAN single point (16 atoms, 54 k-points): 17 s on 4 vCPUs (Intel Xeon Platinum 8259CL).", "Our DFT code, HSE06 single point with band energies (16 atoms, 36 k-points, bands at 3 k-points): 67 s on 16 vCPUs (Intel Xeon).", "Our DFT code, r²SCAN single point with band energies (16 atoms, 108 k-points, bands at 4 k-points): 25 s on 4 vCPUs (Intel Xeon 6975P-C).", "Our DFT code, r²SCAN DFPT Γ-point phonons, permittivity and Born charges with their ground state (16 atoms, 54 k-points, further k-points of its own for the field's response): 1.7 min on 4 vCPUs (Intel Xeon 6975P-C).", "pydefect, finite-size charge corrections, 14 runs: 1 to 3 s each on 4 vCPUs (AMD EPYC), summing to 29 s.", "Its runs, timed or not, include those on the perfect crystal, and the semilocal search for the defect's structures."]}}